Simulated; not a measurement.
{"formula": "Ca3Mg", "space_group": "P6_3/mmc", "property": "orbital make-up of the electronic states", "method": {"name": "r²SCAN, with Löwdin's projections of the states", "program": "our DFT code", "known_error": "In our tests on 61 crystals, our DFT code and VASP agreed within 0.05 eV on a centre and 1 point on a share nine times in ten, but another choice of orbitals often changes a share by 10 to 60% of itself, and typically moves a centre by 0.1 eV, or by 0.3 for an early metal's d and 0.7 for a metal's p."}, "notes": ["Our DFT code projects the states on free atoms' orbitals, made orthogonal by Löwdin's method, and our own script averages over energy, so counts and shares are approximate.", "Densities of states are of both spins, and are converged to about 5%, except beside narrow peaks and in dips. Those at the Fermi level are averaged over about 0.1 eV, so beside a steep edge they take in its tail.", "The rest of the states lies in shells that aren't named, such as most elements' outer s, or in no orbital, as between the atoms. Most metals' empty p shells aren't projected on, so their neighbours' counts and shares take in part of that weight.", "The empty d shell of Ca is projected on for the shares, and not for the counts.", "The d shell of Ca is wide enough to take in part of the neighbours' states, so its weight at the Fermi level can be too high."], "caution": "The crystal's structure or ground state is in some doubt; see the notes after the results.", "values": {"states_at_the_fermi_level_per_eV_per_atom": 1.14, "mean_states_per_eV_per_atom_in_ranges_from_the_fermi_level": {"−1.5 to 0 eV": 0.69, "−0.3 to 0 eV": 0.98, "0 to 0.3 eV": 1.16, "0 to 1.5 eV": 1.12}, "shares_at_the_fermi_level_percent": {"Ca 3d": 65, "the rest": 35}, "states_at_the_fermi_level_per_eV_per_atom_of_its_element": {"Ca 3d": 0.98}}, "structure": {"cell": {"a": 7.492, "c": 6.054}, "sites": [["Ca", "6h", 0.8293, 0.6586, 0.25], ["Mg", "2c", "1/3", "2/3", 0.25]], "relaxed_in": "r²SCAN", "starting_structure": "a calculated one from the Materials Project"}, "ground_state": {"method": "r²SCAN", "program": "our DFT code", "energy_above_hull_meV_per_atom": 44, "magnetic_order": "ferromagnetic", "kind_of_order_is_decided_in_this_method": false}, "notes_on_the_results": {"notes": ["This analysis names no shell of its elements.", "Within 1.5 eV of the Fermi level the density of states, per eV and atom and averaged over about 0.1 eV, is highest (1.67) at +1.10 eV. Within 1.5 eV of the Fermi level it is lowest (0.50) at −1.25 eV.", "The remaining notes are on the crystal's structure and ground state.", "Another structure of this formula, one from Alexandria in space group P4/mmm, lies 27 meV per atom below the crystal.", "The magnetic order is undecided, since a rougher run with opposed spins, which are slight within the atomic spheres, ended near or below parallel spins and wasn't followed up. DFT often gives a metal weak moments that the real one lacks, so this one's may not be real."]}, "run_times": {"this_property": ["Our DFT code, r²SCAN single point with density of states (8 atoms, 6×6×6 k-mesh, 1,100-point k-mesh for the density of states, spin-polarised): 83 s on 16 vCPUs (AMD EPYC)."]}}